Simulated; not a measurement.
{"material": "amorphous SiO₂/largely crystalline HfO₂ with an oxide layer of Eu, at 3.6×10¹⁴ cations/cm²", "family": "thinner and thicker dipole layers between amorphous silica and largely crystalline hafnia", "design": {"dopant": "Eu", "codopant": null, "share": 50, "cations": 4}, "added_cations_1e14_per_cm2": {"Eu": 3.63}, "method": "Learned potentials made this structure. NEP89 quenched the two films, and PET-MAD relaxed them, and then, with every mass set to 25 u, melted the middle of the stack at 5000 K, held it at 3200 K for 4.5 ps, cooled it to 1400 K in 9 ps and then to 100 K, and relaxed it. r²SCAN in VASP at 420 eV (PAW, Γ point, dipole correction) then relaxed it for up to 12 steps, towards 0.12 eV/Å. Atoms tagged 0 stayed where the potentials put them, and those tagged 2 moved as one body. A threshold shift is the vacuum step of a blank, which is the same stack with a layer of HfO₂, less this stack's. The learned potential is poor for open 4f shells, so it melted Y in place of Eu, and only the DFT relaxation tells the two apart. There Eu is trivalent, with its 4f electrons held in the core, so their levels are left out of the gap. Our DFT code has no PAW file of Eu, Gd or Yb with 4f in the core, so VASP calculated these cells. The undoped ones are our DFT code's. The blank's layer has as many cations as this one. What HSE06 adds to the blank is taken from a blank with eight. No cell was tested for whether bonds still join the silica to the hafnia.", "check_against_measurements": "At this dose the method failed its check. With La, Al and Y, mean shifts from the blank were 0.165 V off, where predicting no shift gives 0.166, though the three came out in the measured order. From the stack with no layer, which wasn't the check's zero, they were 0.05 V off. The measured values were interpolated or scaled from other doses, and the other elements and quantities are unchecked at this one. No measured shift was compared for Eu.", "limits": "There is no silicon channel, gate metal or fixed charge, and the layer was put at the interface by hand. The potentials have no explicit long-range electrostatics. PET-MAD's energies favour large dipoles more than r²SCAN's do, so it probably exaggerates differences between layers. The slab's free faces can set its gap. The melt's height is fixed by an assumed volume for each oxide, which the added thickness mostly repeats.", "note": "This is one small glass. Its step scatters from glass to glass by 0.6 to 1.2 V, depending on the layer, so only the mean of many is a prediction. A state's shares are of its weight inside VASP's PAW spheres, and another division would give other shares.", "zero_of_the_shifts": "The blank only adds HfO₂ to HfO₂, which should shift nothing, yet its vacuum step lies 0.21 ± 0.05 V from that of the stack with no layer, for an unknown cause. So the zero of these shifts is unsure by about that much, and those from the blank were mostly more negative than the measured ones.", "threshold_shift_of_all_cells_V": {"mean": -0.26, "standard_error": 0.078, "cells": 127, "mean_from_the_stack_with_no_layer": -0.049}, "r2SCAN": {"vacuum_step_hafnia_less_silica_eV": -1.518, "slab_gap_eV": 4.52, "highest_filled_state_shares": {"O": 0.91, "Si": 0.0, "Hf": 0.02, "Eu": 0.07}, "lowest_empty_state_shares": {"O": 0.15, "Si": 0.0, "Hf": 0.84, "Eu": 0.01}, "threshold_shift_V": 0.127, "largest_force_left_eV_per_angstrom": 0.088, "dopants": {"Eu": {"effective_coordination_number": 5.75, "oxygen_bond_angstrom": 2.319, "share_of_its_oxygens_on_Si": 0.37, "share_of_its_oxygens_on_Hf": 0.68}}, "Si_O_Si_bridges": 44, "oxygens_on_one_Si": 8, "O_O_bonds": 0}, "structure_from_the_learned_potentials": {"cell_angstrom": [10.5, 10.5, 28.0], "elements": "O O O O O O O O O O Si O O Si O Si O Si Si Si O O Si O Si Si O O O O O O O O O Si Si Si Si O O O O Si Si Si Si O O O O O O Si O Si Si Si O Si Si O O O Si O O O O O O O O O Hf O O Hf O O O O Hf Hf O Hf Hf O O O O O O O Hf Hf Hf O O O Hf O O O O Hf O O O O O Hf Hf O O O O Hf O O O Hf Hf O O Hf Hf O O O Hf O Hf O O Hf Hf O Hf O Hf O O O Eu O O O Eu Eu Eu O O O", "tags": "1111110101100110011011001100011111101000000011001010110101000101010000002122121222221111211211111221122111122212122222112121221122222111112122111111111111", "positions_angstrom": [[1.237, 3.669, 12.974], [2.761, 6.818, 12.737], [9.612, 10.081, 10.944], [1.451, 0.41, 9.87], [9.818, 4.414, 11.149], [9.846, 1.255, 15.493], [4.453, 9.65, 6.836], [8.718, 0.254, 13.503], [8.537, 1.467, 6.388], [9.019, 6.782, 11.006], [4.021, 5.962, 12.254], [7.376, 3.233, 5.075], [0.946, 4.693, 7.077], [2.781, 3.107, 12.791], [5.623, 0.193, 10.66], [6.876, 3.673, 8.998], [5.668, 2.308, 6.6], [5.722, 9.401, 11.634], [1.544, 1.979, 10.321], [7.638, 4.477, 6.116], [7.529, 4.722, 10.032], [6.981, 2.118, 9.488], [7.037, 1.801, 5.86], [3.736, 7.984, 8.895], [8.689, 1.65, 14.428], [10.461, 10.295, 9.583], [4.227, 7.091, 6.489], [0.634, 2.072, 6.668], [2.06, 8.692, 6.97], [9.445, 8.429, 13.044], [3.859, 4.387, 12.707], [4.24, 5.964, 10.644], [7.301, 9.28, 11.965], [7.216, 1.735, 15.155], [0.068, 6.118, 13.207], [10.15, 5.696, 7.1], [9.284, 6.815, 12.62], [1.544, 3.213, 7.406], [5.978, 0.838, 9.247], [6.539, 0.26, 5.483], [0.088, 8.867, 8.802], [5.784, 6.479, 8.465], [7.687, 3.846, 7.614], [4.573, 2.698, 7.726], [6.582, 6.614, 14.119], [4.856, 7.104, 9.666], [0.469, 8.68, 7.22], [9.09, 5.178, 5.975], [5.584, 8.104, 10.668], [5.279, 3.87, 8.64], [4.826, 9.484, 12.946], [10.352, 9.984, 6.444], [2.775, 2.353, 11.323], [8.778, 9.722, 12.254], [9.738, 0.863, 8.575], [10.309, 3.306, 12.25], [5.798, 6.813, 6.858], [9.014, 5.404, 10.132], [4.536, 1.378, 8.682], [9.944, 0.983, 6.974], [3.575, 8.362, 7.306], [7.965, 6.258, 13.376], [6.461, 5.6, 6.029], [9.189, 2.835, 13.363], [6.073, 9.755, 6.699], [3.365, 2.395, 14.098], [9.519, 5.755, 8.594], [6.605, 8.215, 6.547], [3.15, 3.108, 7.065], [6.627, 10.364, 8.115], [1.504, 2.949, 8.994], [10.481, 7.232, 6.703], [4.729, 1.388, 21.108], [1.335, 10.461, 17.29], [1.226, 8.109, 22.497], [1.224, 9.363, 20.914], [6.472, 0.001, 19.055], [6.475, 5.524, 21.397], [4.978, 7.734, 17.036], [1.229, 6.638, 21.11], [6.475, 4.15, 22.867], [8.223, 9.365, 20.915], [9.976, 5.526, 21.397], [4.728, 2.857, 22.499], [6.48, 7.93, 19.016], [1.288, 3.97, 18.791], [10.17, 1.359, 17.496], [9.938, 5.278, 19.293], [8.226, 6.64, 21.107], [8.249, 5.121, 17.306], [1.378, 2.51, 17.231], [1.229, 4.112, 20.918], [8.121, 7.66, 17.129], [4.69, 2.436, 16.959], [1.648, 6.614, 14.38], [1.25, 9.231, 18.855], [3.008, 1.287, 17.6], [2.978, 1.71, 22.925], [2.976, 4.151, 22.876], [2.71, 7.99, 15.401], [8.286, 3.793, 18.841], [9.971, 1.711, 22.925], [2.978, 6.961, 22.925], [6.471, 5.233, 19.24], [8.345, 2.311, 17.433], [6.486, 6.361, 17.488], [2.811, 5.27, 15.241], [6.476, 9.401, 22.873], [8.227, 1.393, 21.099], [4.726, 6.64, 21.106], [3.081, 0.059, 19.243], [9.974, 0.275, 21.398], [4.741, 3.818, 18.843], [6.475, 6.959, 22.924], [9.976, 6.961, 22.923], [4.732, 9.364, 20.912], [4.723, 4.112, 20.916], [2.976, 0.275, 21.397], [8.138, 10.241, 17.062], [10.112, 2.784, 19.03], [1.225, 1.388, 21.114], [4.781, 9.085, 18.67], [4.728, 8.109, 22.497], [9.929, 0.029, 19.193], [2.976, 9.402, 22.866], [8.226, 2.859, 22.493], [6.614, 1.327, 17.268], [6.434, 2.689, 18.855], [8.226, 4.117, 20.912], [6.481, 1.708, 22.922], [8.225, 8.11, 22.498], [9.975, 4.153, 22.869], [6.478, 0.272, 21.397], [3.003, 5.226, 19.256], [1.092, 5.391, 17.34], [9.85, 6.399, 17.447], [8.164, 9.1, 18.744], [10.409, 7.347, 15.702], [1.226, 2.861, 22.502], [2.889, 8.099, 18.68], [2.977, 5.523, 21.402], [9.971, 9.402, 22.87], [10.128, 8.023, 18.657], [4.793, 5.046, 17.266], [4.523, 3.955, 15.179], [6.258, 5.624, 15.353], [6.718, 8.14, 14.713], [3.054, 2.689, 19.047], [3.082, 6.449, 17.218], [4.578, 9.0, 15.046], [8.776, 8.868, 15.349], [4.649, 10.371, 16.991], [5.333, 6.475, 13.087], [0.194, 2.094, 11.237]]}, "structure_after_r2SCAN": {"cell_angstrom": [10.5, 10.5, 28.0], "elements": "O O O O O O O O O O Si O O Si O Si O Si Si Si O O Si O Si Si O O O O O O O O O Si Si Si Si O O O O Si Si Si Si O O O O O O Si O Si Si Si O Si Si O O O Si O O O O O O O O O Hf O O Hf O O O O Hf Hf O Hf Hf O O O O O O O Hf Hf Hf O O O Hf O O O O Hf O O O O O Hf Hf O O O O Hf O O O Hf Hf O O Hf Hf O O O Hf O Hf O O Hf Hf O Hf O Hf O O O Eu O O O Eu Eu Eu O O O", "tags": "1111110101100110011011001100011111101000000011001010110101000101010000002122121222221111211211111221122111122212122222112121221122222111112122111111111111", "positions_angstrom": [[1.335, 3.687, 12.928], [2.956, 6.866, 12.674], [9.67, 10.154, 10.899], [1.504, 0.408, 9.819], [9.88, 4.433, 11.108], [9.964, 1.219, 15.347], [4.453, 9.65, 6.836], [8.723, 0.328, 13.385], [8.537, 1.467, 6.388], [9.077, 6.815, 10.923], [4.155, 5.934, 12.196], [7.376, 3.233, 5.075], [0.946, 4.693, 7.077], [2.869, 3.091, 12.748], [5.638, 0.193, 10.647], [6.876, 3.673, 8.998], [5.668, 2.308, 6.6], [5.786, 9.379, 11.559], [1.602, 1.967, 10.297], [7.638, 4.477, 6.116], [7.547, 4.715, 10.036], [6.978, 2.119, 9.491], [7.037, 1.801, 5.86], [3.736, 7.984, 8.895], [8.788, 1.706, 14.329], [10.506, 10.308, 9.547], [4.227, 7.091, 6.489], [0.634, 2.072, 6.668], [2.06, 8.692, 6.97], [9.556, 8.5, 12.922], [3.949, 4.36, 12.618], [4.296, 5.92, 10.586], [7.37, 9.269, 11.851], [7.332, 1.859, 15.069], [0.286, 6.224, 13.006], [10.15, 5.696, 7.1], [9.446, 6.883, 12.506], [1.544, 3.213, 7.406], [5.978, 0.838, 9.247], [6.539, 0.26, 5.483], [0.088, 8.867, 8.802], [5.784, 6.479, 8.465], [7.687, 3.846, 7.614], [4.573, 2.698, 7.726], [6.777, 6.685, 14.0], [4.861, 7.098, 9.643], [0.469, 8.68, 7.22], [9.09, 5.178, 5.975], [5.63, 8.077, 10.627], [5.279, 3.87, 8.64], [4.881, 9.474, 12.845], [10.352, 9.984, 6.444], [2.845, 2.32, 11.29], [8.819, 9.768, 12.166], [9.738, 0.863, 8.575], [10.403, 3.343, 12.198], [5.798, 6.813, 6.858], [9.03, 5.406, 10.113], [4.536, 1.378, 8.682], [9.944, 0.983, 6.974], [3.575, 8.362, 7.306], [8.173, 6.288, 13.306], [6.461, 5.6, 6.029], [9.278, 2.91, 13.314], [6.073, 9.755, 6.699], [3.484, 2.385, 14.047], [9.519, 5.755, 8.594], [6.605, 8.215, 6.547], [3.15, 3.108, 7.065], [6.627, 10.364, 8.115], [1.504, 2.949, 8.994], [10.481, 7.232, 6.703], [4.979, 1.549, 20.901], [1.582, 10.608, 17.09], [1.477, 8.27, 22.29], [1.474, 9.524, 20.707], [6.704, 0.15, 18.934], [6.725, 5.686, 21.19], [5.224, 7.872, 16.901], [1.479, 6.799, 20.903], [6.725, 4.311, 22.66], [8.473, 9.526, 20.708], [10.226, 5.687, 21.19], [4.978, 3.019, 22.292], [6.714, 8.082, 18.861], [1.52, 4.094, 18.604], [10.418, 1.5, 17.326], [10.173, 5.431, 19.109], [8.476, 6.802, 20.9], [8.486, 5.229, 17.132], [1.595, 2.646, 17.039], [1.48, 4.273, 20.71], [8.355, 7.759, 17.009], [4.932, 2.558, 16.831], [1.807, 6.657, 14.272], [1.496, 9.393, 18.661], [3.234, 1.44, 17.422], [3.228, 1.871, 22.718], [3.226, 4.312, 22.669], [2.828, 8.06, 15.283], [8.527, 3.922, 18.656], [10.222, 1.872, 22.718], [3.228, 7.122, 22.718], [6.718, 5.377, 19.063], [8.585, 2.411, 17.288], [6.724, 6.484, 17.325], [3.027, 5.337, 15.089], [6.726, 9.562, 22.666], [8.477, 1.554, 20.892], [4.976, 6.801, 20.899], [3.291, 0.237, 19.066], [10.224, 0.436, 21.191], [4.982, 3.942, 18.671], [6.725, 7.12, 22.717], [10.226, 7.122, 22.716], [4.982, 9.525, 20.705], [4.974, 4.274, 20.709], [3.226, 0.436, 21.19], [8.247, 10.339, 16.932], [10.354, 2.932, 18.843], [1.475, 1.549, 20.907], [5.021, 9.229, 18.528], [4.978, 8.27, 22.29], [10.184, 0.183, 18.988], [3.227, 9.563, 22.659], [8.476, 3.02, 22.286], [6.83, 1.451, 17.164], [6.682, 2.84, 18.699], [8.476, 4.278, 20.704], [6.731, 1.869, 22.715], [8.476, 8.271, 22.291], [10.225, 4.314, 22.662], [6.729, 0.434, 21.19], [3.23, 5.357, 19.084], [1.288, 5.476, 17.144], [10.072, 6.51, 17.276], [8.387, 9.215, 18.585], [10.594, 7.39, 15.506], [1.476, 3.022, 22.295], [3.141, 8.286, 18.532], [3.227, 5.684, 21.195], [10.221, 9.564, 22.663], [10.403, 8.184, 18.413], [5.044, 5.159, 17.114], [4.799, 4.027, 14.991], [6.524, 5.749, 15.284], [6.879, 8.228, 14.533], [3.274, 2.847, 18.845], [3.305, 6.566, 17.079], [4.703, 9.147, 14.961], [8.994, 9.003, 15.207], [4.874, 10.524, 16.89], [5.526, 6.348, 13.004], [0.265, 2.1, 11.224]]}, "run_times": ["melt and quench of 2 cells with the learned potential PET-MAD, 64 runs (154 atoms): 1,886 to 5,614 s each on 4 vCPUs (AMD EPYC, Intel Xeon).", "r²SCAN relaxation in VASP, 127 runs (154 atoms): 874 to 3,984 s each on 16 vCPUs (AMD EPYC, Intel Xeon).", "HSE06 single point in VASP, 4 runs (154 atoms): 1,485 to 1,872 s each on 16 vCPUs (AMD EPYC, Intel Xeon)."]}